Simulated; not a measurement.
{"formula": "Mn3Pt4Ga", "space_group": "I4/mmm", "property": "electric field gradients and quadrupole couplings", "method": {"name": "r²SCAN", "program": "dft", "known_error": "These runs use the DFT code's usual PAW data, as the ground state did."}, "notes": ["The gradients are for atoms at rest. Vzz is the tensor's principal value of largest size. A coupling is the size of eQVzz/h, for the isotope's tabulated quadrupole moment Q (Stone, IAEA, INDC(NDS)-0833, 2021). A site's number counts its element's sites in the structure's order.", "Spin–orbit coupling is left out, which can move the gradients at and beside Pt. In our tests it moved some heavy elements' by next to nothing, and Bi's in Bi₂Se₃ by over half.", "We haven't compared a gradient at Pt with measurement, so the known error doesn't cover it.", "The gradients are those of the magnetic state, whose order, uneven filling of the orbitals or slight distortion can give a site a gradient or an asymmetry that the structure's symmetry forbids. Where it makes a site's atoms differ, the largest is given. An NQR line leaves out the hyperfine field of that order, which would split it.", "The remaining notes are on the crystal's structure and ground state.", "r²SCAN can give a metal moments that are too large, or that the real one lacks, and can choose the wrong order.", "r²SCAN's large moments on Mn made several metals' volumes over 5% too large in our tests."], "caution": "Some of these results are doubtful; see the notes after them.", "values": {"sites": {"Mn1": {"Vzz_1e21_V_per_m2": -3.13, "asymmetry": 0.04, "isotope": "55Mn", "quadrupole_coupling_size_MHz": 25.0, "highest_NQR_line_MHz": 7.49}, "Mn2": {"Vzz_1e21_V_per_m2": -1.79, "asymmetry": 0.7, "isotope": "55Mn", "quadrupole_coupling_size_MHz": 14.3, "highest_NQR_line_MHz": 3.98}, "Pt": {"Vzz_1e21_V_per_m2": 13.0, "asymmetry": 0.85, "Vzz_axis": "along c"}, "Ga": {"Vzz_1e21_V_per_m2": 0.72, "asymmetry": 0.16, "isotope": "69Ga", "quadrupole_coupling_size_MHz": 2.99, "highest_NQR_line_MHz": 1.5}}}, "structure": {"cell": {"a": 4.049, "c": 14.39}, "sites": [["Mn", "2a", 0, 0, 0], ["Mn", "4e", 0, 0, 0.2498], ["Pt", "8g", 0, 0.5, 0.1226], ["Ga", "2b", 0, 0, 0.5]], "relaxed_in": "r²SCAN", "starting_structure": "a calculated one from the Alexandria database"}, "ground_state": {"method": "r²SCAN", "program": "dft", "energy_above_hull_meV_per_atom": 17, "magnetic_order": "antiferromagnetic", "kind_of_order_is_decided_in_this_method": false}, "notes_on_the_results": {"notes": ["By Löwdin's projections in the DFT code, Pt's d orbitals hold 9.09 electrons, and dxy + dx²−y² − (dxz + dyz)/2 − dz² is −0.04, with z along the axis of Vzz. These counts move charge from anions to cations, so they compare only between sites with like neighbours, and to about 0.03 electron. A positive imbalance makes Vzz more positive, but uneven p orbitals, which aren't counted, often outweigh it.", "The gradient at Pt is what is left of large parts that cancel.", "At Mn1, Mn2 and Ga, a coarser mesh of k-points may change the gradient by up to a quarter, or by 0.04 × 10²¹ V/m² where it is small.", "Where the asymmetry is near 1, Vzz's sign and axis say little.", "The remaining notes are on the crystal's structure and ground state.", "The magnetic order is undecided, since the lowest states are too close to rank with confidence.", "In its magnetic order, a distortion strains the crystal by up to 0.4%, which is averaged out in the structure that is given."]}, "run_times": {"this_property": ["r²SCAN single point with electric field gradients (16 atoms, 864 k-points, spin-polarised): 2.7 min on 16 vCPUs (Intel Xeon).", "r²SCAN single point with electric field gradients on a coarser k-mesh as a check (16 atoms, 420 k-points, spin-polarised): 2.3 min on 16 vCPUs (Intel Xeon).", "r²SCAN single point (16 atoms, 400 k-points, spin-polarised): 85 s on 16 vCPUs (AMD EPYC).", "Together these used 1.7 vCPU-hours."]}}